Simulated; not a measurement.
{"formula": "Ga3AlP4", "space_group": "I-42m", "property": "point defect", "of": {"defect": "Ga on Al's site"}, "method": {"name": "HSE06 supercell at one k-point, with the atoms held where r²SCAN left them after a search in PBEsol, and corrected for its size", "program": "VASP 6.6.1, with our DFT code for the band gap and the permittivities, and pydefect 0.10.1 for the correction", "known_error": "This sort of defect wasn't checked systematically, but donors' levels deeper than 0.1 eV were 0.3 eV from measured ones on average, and anion vacancies' 0.5 eV."}, "notes": ["VASP then ran HSE06 on one of the defect's structures and on the perfect cell, with the atoms held. Those are the states that were stable in r²SCAN or might become so, and the hybrid hasn't tested any other charge. The valence-band top is the perfect cell's highest level, moved by r²SCAN's step from its k-point to the true top, and the gap of 2.3 eV is HSE06's by our DFT code.", "An electron that might trap itself beside it wasn't sought. Only the nearest neighbours are listed, so longer bonds may be left out.", "The remaining notes are on the crystal's structure and ground state.", "The gap in r²SCAN is typically 20 to 30% too narrow, by our tests."], "structure": {"cell": {"a": 5.459, "c": 10.918}, "sites": [["Ga", "2a", 0, 0, 0], ["Ga", "4d", 0, 0.5, 0.25], ["Al", "2b", 0, 0, 0.5], ["P", "8i", 0.2503, 0.2503, 0.375]], "relaxed_in": "r²SCAN", "starting_structure": "a calculated one from the Alexandria database"}, "values": {"host_band_gap_eV": 2.29, "stable_charges": [0], "transition_levels": []}, "ground_state": {"method": "r²SCAN", "program": "our DFT code", "energy_above_hull_meV_per_atom": 3, "magnetic_order": "none"}, "notes_on_the_results": {"notes": ["Charges from +2 to −2 were calculated, in a supercell of 48 atoms whose images lie 10.2 Å apart. There, at one mean-value k-point, away from Γ, VASP relaxed 15 defect structures with PBEsol, and then, with r²SCAN, the best at each charge that the defect held. A relaxation stops, often at its first step in the second functional, once it is predicted to gain under 4 meV more in the first or 8 meV in the second, and that gain is counted. One that runs out of steps may have up to 50 meV left. The size correction (after Kumagai and Oba) uses a static permittivity of 10.9.", "The defect is neutral at every Fermi level, with no level found in the gap. No positive state was found to be stable in the gap. No negative state was found to be stable in the gap.", "Counting from the valence-band top, the study from r²SCAN's energies, in the same gap, has no level in the gap.", "At a charge of 0, it has 4 P at 2.37 Å, where Al had 4 P at 2.37 Å."]}, "run_times": {"this_property": ["Our DFT code, r²SCAN single point (8 atoms, 75 k-points): 3 s on 4 vCPUs (AMD EPYC 9R45).", "Our DFT code, HSE06 single point with band energies (8 atoms, 75 k-points, bands at 3 k-points): 34 s on 16 vCPUs (AMD EPYC).", "Our DFT code, r²SCAN single point with band energies (8 atoms, 147 k-points, bands at 4 k-points): 13 s on 4 vCPUs (Intel Xeon Platinum 8259CL).", "Our DFT code, r²SCAN DFPT Γ-point phonons, permittivity and Born charges with their ground state (8 atoms, 5×5×5 k-mesh, further k-points of its own for the field's response): 97 s on 4 vCPUs (Intel Xeon Platinum 8259CL).", "pydefect, finite-size charge corrections, 13 runs: 2 s each on 4 vCPUs (AMD EPYC), summing to 26 s.", "Its runs, timed or not, include those on the perfect crystal, and the semilocal search for the defect's structures."]}}